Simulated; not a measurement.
{"formula": "FeRuRh2", "space_group": "P4/mmm", "property": "altermagnetism and spin splitting", "method": {"name": "r²SCAN", "program": "dft", "known_error": "Its classing of a given order agreed with a second analysis for all 137 antiferromagnets in our tests, so it is as sure as the calculated order and structure."}, "notes": ["In the calculated order, spins are opposed in all of the Fe–Fe pairs at 2.70 Å and in none at 3.81 Å. The real crystal's pattern can be another.", "The remaining notes are on the crystal's structure and ground state.", "r²SCAN puts the magnetic metals Cr, Fe and Co too low in energy beside many of their compounds, so one that has been made can seem unstable, most of all where that element is among its competing phases.", "r²SCAN can give a metal moments that are too large, or that the real one lacks, and can choose the wrong order."], "caution": "The crystal's structure or ground state is in some doubt; see the notes after the results.", "structure": {"cell": {"a": 2.697, "c": 7.34}, "sites": [["Fe", "1a", 0, 0, 0], ["Ru", "1b", 0, 0, 0.5], ["Rh", "2h", 0.5, 0.5, 0.2439]], "relaxed_in": "r²SCAN", "starting_structure": "a calculated one from the Alexandria database"}, "values": {"is_altermagnet": false, "largest_spin_moment_within_a_sphere_μB": 3.23}, "ground_state": {"method": "r²SCAN", "program": "dft", "energy_above_hull_meV_per_atom": 96, "magnetic_order": "antiferromagnetic"}, "notes_on_the_results": {"notes": ["It isn't an altermagnet, since a translation takes one spin's atoms to the other's, which makes the two spins' bands the same at every k-point. None of the orders that were searched is one.", "The remaining notes are on the crystal's structure and ground state.", "Against the structure on which the magnetic orders were first compared, the lowest one's relaxation strains the crystal by up to 1.6% and shifts atoms by up to 0.04 Å."]}}